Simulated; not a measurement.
{"formula": "Hf2Te3", "space_group": "P-1", "property": "relaxed structure and formation energy", "method": {"name": "r²SCAN+rVV10", "program": "dft", "known_error": "On compounds with a large volume per atom in our tests, it missed measured formation enthalpies by 0.06 eV per atom and volumes by 1.7% on average. Its competing phases and elements may have used any of our builds. Put on one zero, their energies agreed within 0.13 meV per atom in nine of ten, but about one magnetic run in fifty ended in another state."}, "notes": ["A learned potential took the relaxation's first steps, and DFT finished it. No distortion of lower symmetry was looked for, except any that an order of spins or orbitals brings, so the crystal may be unstable against one.", "The values with spin–orbit coupling rest on a further run, with no atom moved. All the others leave it out.", "The hull is built from a list of measured and predicted phases of these elements, in the same method. Most of those were relaxed by a learned potential and then loosely by DFT, which in a few left the potential's cell as it was.", "In our tests the cohesive energies of 22 transition metals missed by 0.4 eV per atom on average, and a compound carries its elements' errors in proportion.", "The states at the Fermi level are averaged over about 0.1 eV.", "A label such as Hf1 counts that element's sites, in the structure's order.", "The formation energy is relative to hcp Hf and trigonal Te."], "structure": {"cell": {"a": 7.713, "b": 8.084, "c": 9.525, "alpha": 90.73, "beta": 104.78, "gamma": 105.83}, "sites": [["Hf", "2i", 0.008, 0.2428, 0.0173], ["Hf", "2i", 0.3331, 0.8366, 0.8366], ["Hf", "2i", 0.3431, 0.1135, 0.3352], ["Hf", "2i", 0.3495, 0.5616, 0.3544], ["Te", "2i", 0.0501, 0.5055, 0.7975], ["Te", "2i", 0.0608, 0.0258, 0.7942], ["Te", "2i", 0.2555, 0.31, 0.541], ["Te", "2i", 0.2643, 0.8174, 0.5218], ["Te", "2i", 0.3883, 0.8367, 0.1487], ["Te", "2i", 0.406, 0.3628, 0.1271]], "relaxed_in": "r²SCAN+rVV10", "before_relaxation": {"source": "a guess, made by putting other elements into another crystal's structure, and relaxing or resizing it with learned potentials", "space_group": "P-1", "cell": {"a": 7.793, "b": 8.188, "c": 9.623, "alpha": 90.63, "beta": 104.5, "gamma": 106.03}, "sites": [["Hf", "2i", 0.0038, 0.2434, 0.0132], ["Hf", "2i", 0.3315, 0.8352, 0.8347], ["Hf", "2i", 0.3419, 0.1059, 0.3332], ["Hf", "2i", 0.346, 0.562, 0.3516], ["Te", "2i", 0.0492, 0.5064, 0.8005], ["Te", "2i", 0.0591, 0.0232, 0.7978], ["Te", "2i", 0.2634, 0.3107, 0.5383], ["Te", "2i", 0.2691, 0.8184, 0.5218], ["Te", "2i", 0.3886, 0.8383, 0.1471], ["Te", "2i", 0.3994, 0.3563, 0.1287]]}}, "values": {"formation_energy_eV_per_atom": -0.902, "energy_above_hull_meV_per_atom": 17, "cohesive_energy_eV_per_atom": 5.08, "band_gap_eV": 0.0, "states_at_fermi_level_per_eV_per_atom": 0.47, "unenhanced_sommerfeld_coefficient_mJ_per_K2_per_mol_of_atoms": 1.1, "density_g_per_cm3": 8.93, "volume_Å3_per_atom": 27.51, "magnetic_order": "none", "formation_energy_with_spin_orbit_eV_per_atom": -0.894, "band_gap_with_spin_orbit_eV": 0.0, "states_at_fermi_level_with_spin_orbit_per_eV_per_atom": 0.47, "dimensions_of_bonding": 3, "is_polar": false, "nearest_neighbours_Å": {"Hf–Te": 2.79}, "neighbours": {"Hf1": "6 Te at 2.86 to 3.01 Å and 1 Hf at 3.20 Å [HfTe₆ octahedron, angles 82 to 98°]", "Hf2": "6 Te at 2.86 to 2.91 Å and 2 Hf at 3.20 and 3.26 Å [HfTe₆ octahedron, angles 85 to 95°]", "Hf3": "6 Te at 2.83 to 3.02 Å and 4 Hf at 3.26 to 3.81 Å [HfTe₆ octahedron, angles 81 to 100°]", "Hf4": "6 Te at 2.79 to 2.99 Å and 3 Hf (1 at 3.48, 1 at 3.61 and 1 at 3.75 Å) [HfTe₆ octahedron, angles 81 to 104°]", "Te1 and Te4": "4 Hf at 2.87 to 3.02 Å", "Te2": "4 Hf at 2.86 to 2.93 Å", "Te3": "3 Hf (1 at 2.79, 1 at 2.83 and 1 at 2.84 Å)", "Te5": "5 Hf (2 at 2.89, 1 at 2.95 and 2 at 2.99 Å)", "Te6": "4 Hf (2 at 2.86, 1 at 2.87 and 1 at 2.88 Å)"}, "lowest_mixture_of_other_formulas": [{"formula": "Hf5Te8", "space_group": "C2/m", "share_of_atoms": 0.929, "formation_energy_eV_per_atom": -0.935, "structure_is_by_analogy": true}, {"formula": "Hf3Te2", "space_group": "I4/mmm", "share_of_atoms": 0.071, "formation_energy_eV_per_atom": -0.709, "structure_is_from": "the Materials Project"}], "energy_above_that_mixture_meV_per_atom": 17}, "notes_on_the_results": {"notes": ["Through its 6 Te, each Hf shares faces with 0 to 2 Hf, edges with 1 to 6 Hf, and corners with 3 to 12 Hf (Hf–Te–Hf 124 to 134°).", "Another structure of this formula, one from the Materials Project in space group R-3, lies 6 meV per atom below the crystal. That structure has a formation energy of −0.908 eV per atom and 27.5 Å³ per atom, and is listed with 10 atoms in its primitive cell. On its own mesh of k-points, that structure's gap is zero in r²SCAN+rVV10.", "The relaxed crystal is itself among the listed phases, one built by analogy with a form of Ti₂Te₃.", "No lower state came from starting with parallel or opposed spins. The first, coarse run had moments, which died in the relaxation."]}, "run_times": {"relaxation_and_ground_state": ["The learned potential PET-MAD, first guess at the structure, which DFT may not use (20 atoms): 15 s on 4 vCPUs (AMD EPYC).", "r²SCAN+rVV10 single point, 14 runs: from 14 s (20 atoms, 72 k-points, light settings) to 6.8 min (40 atoms, 36 k-points, spin-polarised, light settings) on 16 vCPUs, summing to 22 min.", "r²SCAN+rVV10 relaxation, 2 runs (20 atoms, 75 k-points, spin-polarised, 6 steps): 3.3 to 4.1 min each on 16 vCPUs (Intel Xeon).", "r²SCAN+rVV10 single point with band energies (20 atoms, 80 k-points, bands at 259 k-points): 3.2 min on 16 vCPUs (Intel Xeon).", "r²SCAN+rVV10 single point with density of states (20 atoms, 40 k-points, 320-point k-mesh for the density of states): 72 s on 16 vCPUs (Intel Xeon).", "r²SCAN+rVV10+SOC single point with density of states (20 atoms, 40 k-points, 320-point k-mesh for the density of states): 5.9 min on 16 vCPUs (Intel Xeon).", "Together these used 11 vCPU-hours."]}}